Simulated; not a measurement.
{"formula": "Ta4AuC2S", "space_group": "P-6m2", "property": "relaxed structure and formation energy", "method": {"name": "r²SCAN", "program": "dft", "known_error": "On alloys and other crystals with few anions or none in our tests, it missed measured formation enthalpies by 0.05 eV per atom and volumes by 1.5% on average. Its competing phases and elements may have used any of our builds. Put on one zero, their energies agreed within 0.13 meV per atom in nine of ten, but about one magnetic run in fifty ended in another state."}, "notes": ["A learned potential took the relaxation's first steps, and DFT finished it. No distortion of lower symmetry was looked for, except any that an order of spins or orbitals brings, so the crystal may be unstable against one.", "The values with spin–orbit coupling rest on a further run, with no atom moved. All the others leave it out.", "The hull is built from a list of measured and predicted phases of these elements, in the same method. Most of those were relaxed by a learned potential and then loosely by DFT, which in a few left the potential's cell as it was.", "In our tests the cohesive energies of 22 transition metals missed by 0.4 eV per atom on average, and a compound carries its elements' errors in proportion.", "The states at the Fermi level are averaged over about 0.1 eV.", "A label such as Ta1 counts that element's sites, in the structure's order.", "Our list of phases has no other structure of this formula, so none was compared."], "values": {"formation_energy_eV_per_atom": -0.66, "energy_above_hull_meV_per_atom": 70, "cohesive_energy_eV_per_atom": 7.34, "band_gap_eV": 0.0, "states_at_fermi_level_per_eV_per_atom": 0.28, "unenhanced_sommerfeld_coefficient_mJ_per_K2_per_mol_of_atoms": 0.65, "density_g_per_cm3": 14.32, "volume_Å3_per_atom": 14.16, "magnetic_order": "none", "formation_energy_with_spin_orbit_eV_per_atom": -0.663, "band_gap_with_spin_orbit_eV": 0.0, "states_at_fermi_level_with_spin_orbit_per_eV_per_atom": 0.27, "dimensions_of_bonding": 3, "is_polar": false, "nearest_neighbours_Å": {"Ta–C": 2.17, "Ta–S": 2.57, "Ta–Au": 2.88}, "neighbours": {"Ta1": "3 C at 2.21 Å, 3 S at 2.57 Å and 10 Ta (3 at 2.93, 6 at 3.25 and 1 at 3.53 Å) [TaC₃S₃ octahedron, angles 78 to 95°]", "Ta2": "3 C at 2.17 Å, 3 Au at 2.88 Å and 9 Ta (3 at 2.93 and 6 at 3.25 Å)", "Au": "6 Ta at 2.88 Å and 6 Au at 3.25 Å [anticuboctahedron]", "C": "6 Ta (3 at 2.17 and 3 at 2.21 Å)", "S": "6 Ta at 2.57 Å"}, "lowest_mixture_of_other_formulas": [{"formula": "Ta2C", "space_group": "P-3m1", "share_of_atoms": 0.562, "formation_energy_eV_per_atom": -0.698, "structure_is_from": "the Materials Project"}, {"formula": "Ta2CS2", "space_group": "P3m1", "share_of_atoms": 0.312, "formation_energy_eV_per_atom": -1.077, "structure_is_from": "our own calculations"}, {"formula": "Au", "share_of_atoms": 0.125}], "energy_above_that_mixture_meV_per_atom": 70}, "structure": {"cell": {"a": 3.247, "c": 12.411}, "sites": [["Ta", "2g", 0, 0, 0.3578], ["Ta", "2h", "1/3", "2/3", 0.1765], ["Au", "1a", 0, 0, 0], ["C", "2i", "2/3", "1/3", 0.264], ["S", "1d", "1/3", "2/3", 0.5]], "relaxed_in": "r²SCAN", "before_relaxation": {"source": "a calculated one from the Open Quantum Materials Database", "space_group": "P-6m2", "cell": {"a": 3.243, "c": 12.586}, "sites": [["Ta", "2g", 0, 0, 0.3584], ["Ta", "2h", "1/3", "2/3", 0.1766], ["Au", "1a", 0, 0, 0], ["C", "2i", "2/3", "1/3", 0.2641], ["S", "1d", "1/3", "2/3", 0.5]]}}, "notes_on_the_results": {"notes": ["Through its 3 C and 3 S, Ta1 shares a face with 1 Ta, edges with 9 Ta, and corners with 9 Ta (Ta–C/S–Ta 137 to 178°). Through its 3 C, Ta2 shares edges with 3 Ta, and corners with 9 Ta (Ta–C–Ta 97 to 178°). That count leaves out Au.", "The formation energy is relative to bcc Ta, fcc Au, graphite and orthorhombic S₈.", "No lower state came from starting with parallel spins."]}, "run_times": {"relaxation_and_ground_state": ["The learned potential PET-MAD, first guess at the structure, which DFT may not use (8 atoms): 13 s on 4 vCPUs (AMD EPYC).", "r²SCAN single point, 5 runs (8 atoms): from 7 s (363 k-points, light settings) to 19 s (900 k-points) on 4 vCPUs, summing to 55 s.", "r²SCAN relaxation (8 atoms, 432 k-points, 7 steps): 18 s on 4 vCPUs (AMD EPYC).", "r²SCAN relaxation (8 atoms, 900 k-points, 4 steps): 9 s on 16 vCPUs (AMD EPYC).", "r²SCAN single point with band energies (8 atoms, 576 k-points, bands at 184 k-points): 30 s on 4 vCPUs (Intel Xeon).", "r²SCAN single point with density of states (8 atoms, 243 k-points, 1,944-point k-mesh for the density of states): 21 s on 4 vCPUs (AMD EPYC).", "r²SCAN+SOC single point with density of states (8 atoms, 243 k-points, 1,944-point k-mesh for the density of states): 18 s on 16 vCPUs (AMD EPYC).", "Together these used 16 vCPU-minutes."]}}